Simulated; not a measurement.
{"formula": "LaMg3Ru", "space_group": "P2_1/m", "property": "Mössbauer parameters", "of": {"nucleus": "99Ru"}, "method": {"name": "r²SCAN", "program": "dft", "known_error": "In our tests its isomer shifts missed 11 measured ones by 0.06 mm/s on average, of a range of 1.9."}, "notes": ["The parameters are for atoms at rest. Velocities are for the γ ray of 89.4 keV. The coupling is eQVzz, for the excited level's tabulated quadrupole moment Q of +231 mb (Stone, IAEA, INDC(NDS)-0833, 2021).", "The isomer shift is against Ru metal, from the density at the nucleus by a straight line that is fitted to the measured shifts of 11 sites. Four of those are complex ions, which we calculated in salts of our own choice. We haven't compared this nucleus's calculated couplings with measured ones."], "values": {"sites": {"Ru": {"isomer_shift_mm_per_s": -0.38, "quadrupole_coupling_mm_per_s": 1.18, "Vzz_1e21_V_per_m2": 15.2, "asymmetry": 0.2, "Vzz_axis": "towards a neighbouring La"}}}, "structure": {"cell": {"a": 5.393, "b": 6.133, "c": 7.292, "beta": 104.48}, "sites": [["La", "2e", 0.0722, 0.25, 0.4101], ["Mg", "2e", 0.025, 0.25, 0.8925], ["Mg", "4f", 0.4816, 0.5015, 0.2069], ["Ru", "2e", 0.6924, 0.25, 0.5234]], "relaxed_in": "r²SCAN", "starting_structure": "a calculated one from the Alexandria database"}, "ground_state": {"method": "r²SCAN", "program": "dft", "energy_above_hull_meV_per_atom": 34, "magnetic_order": "none"}, "notes_on_the_results": {"notes": ["By Löwdin's projections, Ru's d orbitals hold 7.82 electrons, and dxy + dx²−y² − (dxz + dyz)/2 − dz² is +0.22, with z along the axis of Vzz. These counts move charge from anions to cations, so they compare only between sites with like neighbours, and to about 0.03 electron. A positive imbalance makes Vzz more positive, but uneven p orbitals, which aren't counted, often outweigh it."]}, "run_times": {"this_property": ["r²SCAN single point with electric field gradients, 2 runs (10 atoms): 17 s (840 k-points) and 38 s (1,728 k-points) on 16 vCPUs (AMD EPYC).", "r²SCAN single point (10 atoms, 420 k-points): 15 s on 16 vCPUs (AMD EPYC).", "Together these used 19 vCPU-minutes."]}}